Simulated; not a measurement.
{"material": "amorphous Nb₀.₉Mg₀.₁O₂.₀₁N₀.₂₂ on GaN", "family": "amorphous insulators on GaN and silicon carbide", "design": {"channel": "GaN", "host": "Nb", "guest": "Mg", "share": 0.1, "nitrogen": 0.1}, "what": "one cell of amorphous Nb₀.₉Mg₀.₁O₂.₀₁N₀.₂₂", "formula": "Mg3Nb27N7O60", "method": "Quenched from the melt with the learned potential PET-MAD, which also gave the vibrations, and relaxed with its cell in r²SCAN (our DFT code). The gap with vibrations is from one snapshot, so its difference from the gap at rest is noisy. A gap is at Γ. It passes over one filled level for every 20 anions, and up to as many empty ones that are spread over fewer than ten atoms. The optical permittivity is from r²SCAN in VASP.", "check_against_measurements": {"summary": "Barriers for holes were compared with 18 photoemission values from three groups, mostly of simple oxides on GaN. A change of insulator within one group's values was 0.63 eV off, against 1.03 eV for predicting no change, but among the metal oxides alone it was hardly better than predicting no change. Barriers for electrons failed the same check (1.6 eV off, no better than no change), and oxynitrides, the interface's own dipole and the other properties are unchecked.", "properties": {"barrier for holes": {"bar": "missed, with an error in a change of 0.63 eV, where 0.5 was allowed and predicting no change gives 1.03", "least_change_taken_as_resolved": "0.65 eV"}}, "failed": {"barrier for electrons": "an error in a change of 1.63 eV, against a bar of 0.50 and 1.60 for predicting no change"}}, "known_limit": "Against 12 measured cases on GaN and SiC, ten of this method's conduction edges were within about 0.8 eV, as often high as low. MgO's was about 3 eV too low, and that of an oxide of Al and Ti 1.5 eV too high. So a change in the barrier for electrons between insulators was no better than predicting none.", "caveats": ["By our own rule, a cell is partly crystallised if its cations' strongest Bragg peak is over half a perfect crystal's. Glassy ones have 0.15 to 0.4 of it, and some lie between.", "The hybrid's gaps of these glasses can miss those of real films by about 2 eV either way. Silica's is 9.9 eV against a measured 8.9 (Afanas'ev and Stesmans, 2000), and MgO's barriers on GaN are 2.3 eV for holes and 0.1 for electrons, against a measured 1.2 and 2.8 (Supardan and colleagues, 2019)."], "quench_ps": 14.7, "partly_crystallised": false, "gap_ev": {"r2scan": 3.023, "hse06": 3.913, "dielectric_dependent_pbe0": 4.605, "dielectric_dependent_pbe0_with_vibrations": 4.207}, "cations": {"Mg": {"anions_around": 4.667, "median_bond_angstrom": 2.022}, "Nb": {"anions_around": 5.148, "median_bond_angstrom": 1.928}}, "largest_force_left_ev_angstrom": 0.049, "structure_from_learned_potential": {"lattice_angstrom": [[11.654, 0.0, 0.0], [0.0, 11.654, 0.0], [0.0, 0.0, 11.654]], "sites_fractional": [["Nb", 0.751, 0.3475, 0.5299], ["O", 0.7414, 0.7728, 0.062], ["Nb", 0.2491, 0.2216, 0.545], ["O", 0.7703, 0.3199, 0.1089], ["O", 0.3995, 0.4781, 0.9826], ["O", 0.4427, 0.5784, 0.5283], ["Nb", 0.285, 0.1604, 0.8418], ["Nb", 0.3919, 0.7066, 0.7676], ["Nb", 0.3202, 0.6297, 0.4328], ["Nb", 0.7406, 0.9555, 0.3763], ["Nb", 0.2895, 0.937, 0.4622], ["Nb", 0.0096, 0.4067, 0.8123], ["Nb", 0.0314, 0.828, 0.3281], ["O", 0.9026, 0.923, 0.333], ["O", 0.5884, 0.0339, 0.4232], ["O", 0.9209, 0.1497, 0.1235], ["O", 0.5507, 0.3725, 0.7026], ["O", 0.2837, 0.7073, 0.653], ["Mg", 0.676, 0.7948, 0.6404], ["O", 0.3405, 0.0427, 0.3416], ["O", 0.3811, 0.3461, 0.1962], ["N", 0.2006, 0.1897, 0.697], ["O", 0.6281, 0.438, 0.4782], ["O", 0.5837, 0.027, 0.684], ["O", 0.7344, 0.8742, 0.5068], ["N", 0.1698, 0.8814, 0.5738], ["Nb", 0.7687, 0.1682, 0.1798], ["O", 0.3935, 0.1113, 0.1249], ["O", 0.9791, 0.2801, 0.9151], ["Nb", 0.5632, 0.5144, 0.6168], ["O", 0.174, 0.6907, 0.3106], ["N", 0.4665, 0.561, 0.7668], ["O", 0.3925, 0.9961, 0.5649], ["O", 0.1931, 0.1931, 0.9634], ["O", 0.6992, 0.0522, 0.0974], ["Nb", 0.4833, 0.2427, 0.136], ["O", 0.3655, 0.5452, 0.3128], ["O", 0.013, 0.7655, 0.4699], ["N", 0.8932, 0.3647, 0.4516], ["O", 0.6712, 0.88, 0.2574], ["Nb", 0.5394, 0.1087, 0.5495], ["O", 0.4924, 0.8653, 0.0899], ["O", 0.414, 0.221, 0.5332], ["O", 0.2268, 0.9996, 0.8019], ["Nb", 0.5168, 0.9518, 0.8173], ["O", 0.1758, 0.0859, 0.4996], ["O", 0.1484, 0.1405, 0.1769], ["Mg", 0.8367, 0.5889, 0.6894], ["O", 0.1717, 0.343, 0.483], ["O", 0.6729, 0.6262, 0.632], ["Nb", 0.3278, 0.7814, 0.0339], ["O", 0.5212, 0.809, 0.7139], ["O", 0.0484, 0.4985, 0.3317], ["O", 0.8162, 0.7689, 0.732], ["O", 0.3523, 0.7906, 0.4234], ["O", 0.2981, 0.6726, 0.8982], ["O", 0.7733, 0.4255, 0.6601], ["Nb", 0.6431, 0.8921, 0.088], ["O", 0.0555, 0.3622, 0.1299], ["O", 0.636, 0.9325, 0.9146], ["O", 0.1618, 0.9259, 0.3091], ["N", 0.9678, 0.7208, 0.2127], ["Nb", 0.4893, 0.413, 0.8526], ["O", 0.1861, 0.5787, 0.5108], ["Nb", 0.2613, 0.0372, 0.1979], ["Nb", 0.1326, 0.0137, 0.6736], ["O", 0.6074, 0.222, 0.2301], ["N", 0.9882, 0.9782, 0.7321], ["Nb", 0.8994, 0.6903, 0.0692], ["O", 0.2249, 0.5178, 0.1303], ["O", 0.0236, 0.3689, 0.6556], ["Nb", 0.0233, 0.4422, 0.5005], ["O", 0.5649, 0.4819, 0.1539], ["Nb", 0.049, 0.2336, 0.0594], ["O", 0.4067, 0.6712, 0.1219], ["Nb", 0.9466, 0.8321, 0.7964], ["O", 0.2661, 0.9296, 0.0812], ["O", 0.6732, 0.2028, 0.5558], ["Nb", 0.1147, 0.7138, 0.5979], ["N", 0.0591, 0.7287, 0.7451], ["O", 0.1468, 0.461, 0.8566], ["O", 0.7925, 0.5609, 0.083], ["O", 0.9446, 0.8047, 0.9597], ["O", 0.9755, 0.5801, 0.5764], ["O", 0.402, 0.8456, 0.8822], ["Nb", 0.0974, 0.5883, 0.2137], ["O", 0.7858, 0.1161, 0.3299], ["O", 0.6436, 0.4648, 0.9054], ["O", 0.3728, 0.2986, 0.8281], ["Nb", 0.3907, 0.5084, 0.1409], ["Nb", 0.6864, 0.4474, 0.0584], ["Mg", 0.1735, 0.5794, 0.9669], ["O", 0.4308, 0.0792, 0.8648], ["O", 0.9103, 0.5257, 0.827], ["O", 0.1881, 0.7258, 0.0736], ["O", 0.018, 0.582, 0.0475], ["O", 0.5408, 0.2966, 0.9973]]}, "structure_after_r2scan": {"lattice_angstrom": [[11.403, -0.133, 0.063], [-0.133, 11.981, 0.322], [0.063, 0.322, 11.686]], "sites_fractional": [["Nb", 0.742, 0.3589, 0.5329], ["O", 0.7448, 0.7882, 0.0791], ["Nb", 0.2485, 0.219, 0.5373], ["O", 0.7706, 0.326, 0.1084], ["O", 0.3898, 0.4757, 0.9833], ["O", 0.4465, 0.5869, 0.5249], ["Nb", 0.2871, 0.1486, 0.8359], ["Nb", 0.396, 0.7063, 0.7727], ["Nb", 0.3243, 0.6352, 0.4266], ["Nb", 0.746, 0.9601, 0.3753], ["Nb", 0.3, 0.9345, 0.4566], ["Nb", 0.0112, 0.4052, 0.8144], ["Nb", 0.0318, 0.8261, 0.3326], ["O", 0.9059, 0.9238, 0.3267], ["O", 0.5967, 0.041, 0.4235], ["O", 0.9078, 0.1456, 0.1122], ["O", 0.5369, 0.3786, 0.7063], ["O", 0.2899, 0.7091, 0.656], ["Mg", 0.6818, 0.7956, 0.6411], ["O", 0.3501, 0.0366, 0.3305], ["O", 0.3668, 0.3436, 0.1962], ["N", 0.2042, 0.1805, 0.691], ["O", 0.6187, 0.4454, 0.4777], ["O", 0.5948, 0.0241, 0.6802], ["O", 0.7442, 0.8844, 0.511], ["N", 0.1746, 0.8779, 0.568], ["Nb", 0.7605, 0.1729, 0.1774], ["O", 0.3879, 0.1188, 0.1152], ["O", 0.9793, 0.2716, 0.9066], ["Nb", 0.5655, 0.5209, 0.618], ["O", 0.1749, 0.7013, 0.3159], ["N", 0.4667, 0.5641, 0.7665], ["O", 0.4004, 0.9923, 0.561], ["O", 0.185, 0.1612, 0.9537], ["O", 0.6814, 0.0601, 0.103], ["Nb", 0.4744, 0.2487, 0.1372], ["O", 0.3606, 0.5498, 0.3097], ["O", 0.0077, 0.7674, 0.4772], ["N", 0.8898, 0.3824, 0.4601], ["O", 0.6647, 0.8839, 0.2676], ["Nb", 0.5443, 0.1078, 0.5474], ["O", 0.4868, 0.8653, 0.0989], ["O", 0.4163, 0.2153, 0.5261], ["O", 0.2333, 0.9887, 0.7936], ["Nb", 0.5258, 0.9498, 0.8179], ["O", 0.1827, 0.0836, 0.4932], ["O", 0.1393, 0.1215, 0.1722], ["Mg", 0.8369, 0.5882, 0.6913], ["O", 0.1701, 0.3435, 0.4832], ["O", 0.6757, 0.6345, 0.6236], ["Nb", 0.3315, 0.7805, 0.0352], ["O", 0.5298, 0.8105, 0.7215], ["O", 0.0563, 0.504, 0.3333], ["O", 0.8184, 0.7621, 0.7379], ["O", 0.361, 0.7935, 0.4196], ["O", 0.2944, 0.6767, 0.9021], ["O", 0.7523, 0.4373, 0.6606], ["Nb", 0.6401, 0.9003, 0.0992], ["O", 0.0705, 0.3417, 0.1125], ["O", 0.6413, 0.9346, 0.9221], ["O", 0.1655, 0.9238, 0.313], ["N", 0.9647, 0.7237, 0.2201], ["Nb", 0.4825, 0.411, 0.8557], ["O", 0.1924, 0.5831, 0.5151], ["Nb", 0.2604, 0.0292, 0.1916], ["Nb", 0.1397, 0.0051, 0.6654], ["O", 0.5983, 0.223, 0.2324], ["N", 0.991, 0.9691, 0.7269], ["Nb", 0.8929, 0.6975, 0.0781], ["O", 0.2172, 0.52, 0.1323], ["O", 0.0301, 0.3736, 0.6593], ["Nb", 0.029, 0.4498, 0.5058], ["O", 0.5594, 0.4686, 0.1519], ["Nb", 0.0491, 0.2179, 0.05], ["O", 0.4133, 0.6633, 0.1101], ["Nb", 0.953, 0.8239, 0.7955], ["O", 0.2662, 0.923, 0.0833], ["O", 0.6728, 0.2112, 0.5551], ["Nb", 0.12, 0.7137, 0.6016], ["N", 0.0634, 0.7189, 0.7493], ["O", 0.1464, 0.466, 0.8624], ["O", 0.7795, 0.5725, 0.0807], ["O", 0.9487, 0.8017, 0.9594], ["O", 0.981, 0.5805, 0.5816], ["O", 0.4077, 0.8432, 0.8855], ["Nb", 0.0997, 0.6025, 0.2167], ["O", 0.7922, 0.1186, 0.3249], ["O", 0.6402, 0.4694, 0.9028], ["O", 0.3668, 0.2909, 0.8409], ["Nb", 0.3836, 0.5044, 0.1392], ["Nb", 0.6852, 0.4499, 0.0549], ["Mg", 0.1644, 0.5805, 0.9698], ["O", 0.4379, 0.0733, 0.8541], ["O", 0.9021, 0.5113, 0.8286], ["O", 0.1884, 0.7226, 0.0808], ["O", 0.0102, 0.5878, 0.0615], ["O", 0.5399, 0.3027, 0.9976]]}, "run_times": ["r²SCAN and HSE06 on the channel's crystal in our DFT code (4 atoms): 11 s on 16 vCPUs (Intel Xeon).", "melt, quench and vibrations of the glass with PET-MAD, 6 runs (97 atoms): 2,249 to 3,621 s each on 4 vCPUs (AMD EPYC).", "r²SCAN relaxation of the glass in our DFT code, 6 runs (97 atoms): 188 to 632 s each on 16 vCPUs (Intel Xeon).", "levels of the glass in our DFT code, once with HSE06 and twice with dielectric-dependent PBE0, 6 runs (97 atoms): 363 to 1,350 s each on 16 vCPUs (Intel Xeon).", "melt and quench of the insulator on the channel with PET-MAD, 10 runs (284 atoms): 697 to 2,693 s each on 16 vCPUs (AMD EPYC, Intel Xeon).", "r²SCAN relaxation of the stack in our DFT code, 10 runs (374 atoms): 374 to 1,761 s each on 16 vCPUs (Intel Xeon)."]}